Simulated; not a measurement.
{"pair": "Si–Hg", "atomic_numbers": [14, 80], "series": ["Short-range repulsion between Si and another atom", "Short-range repulsion between Hg and another atom"], "about": "The energy of two neutral atoms as they're pushed together, over that of the separate atoms in the same method. It sets how an ion scatters and slows in plasma etching, sputtering and implantation. Each value is that of the lowest electronic state found with the nuclei at rest. A real collision can be too fast to stay in that state, and can eject electrons, and in a solid the neighbours change the last few eV.", "method": "All-electron calculations in PySCF, spin-unrestricted, with scalar relativity (spin-free X2C), Gaussian nuclei, density fitting and no spin–orbit coupling. The basis is Dyall's uncontracted all-electron triple-zeta one, to which we added even-tempered diffuse functions, and d and f functions in its gaps. It has no counterpoise correction. Of the functionals, r²SCAN is the main one, and only ωB97M-V has a term for dispersion.", "search": "At each distance r²SCAN searched the spins and the numbers of filled σ, π, δ and φ orbitals, in the like double-zeta basis, with real orbitals and the symmetry C2v. It moved one electron at a time, tried the neighbouring distances' configurations and orbitals, and tried opposite spins on the two atoms. The other methods ranked up to twelve of its configurations within 2 eV of its lowest, in that basis. Its own lowest few and each of theirs were then run in the triple-zeta basis, where each method gives its lowest. They all start from r²SCAN's orbitals, so they can miss a state that it puts higher or lacks, as where Hartree–Fock would part the two spins further, or slide into another of the same symmetry. No solution's stability was tested, so one may be a saddle point, and too high. For each free atom, up to eight within 2 eV were run in every method. A d-block atom was also run from every high-spin filling of its s and d orbitals, and of their hybrids. Under about 100 eV, Hartree–Fock then made a like search of its own for the pair, and gives the lower of its two results. MP2 and CCSD(T) weren't run on that search's states.", "correlated_methods": "CCSD(T) is unrestricted MP2 in the triple-zeta basis, plus the difference between CCSD(T) and MP2 in the double-zeta one, without its highest empty orbitals. For the pair it's the lowest over the configurations that are lowest in r²SCAN, ωB97M-V or MP2. A run with an amplitude over 0.6 has broken down, and isn't counted, for the pair or for an atom. CCSD(T) also needs the same Hartree–Fock determinant in both bases. So under 100 eV it isn't given where a jump in the difference between their MP2 correlation energies suggests otherwise, as at about 0.2% of points. MP2 and CCSD(T) correlate the outer 16 of the 94 electrons, and are given only at distances where a gap still lies between those and the rest. In MP2 tests of four heavy pairs that freeze shallow shells, that raised the repulsion by up to 4% at 20 to 110 eV, and by up to 16% at a few eV.", "formulas": "ZBL, Kr–C and Molière aren't calculations of this pair. They're the general screened Coulomb formulas that simulators of sputtering and implantation use, with the last two on Firsov's screening length, as in SDTrimSP's manual (Mutzke et al., report IPP 2019-02).", "numerical_checks": "A sample of 89 pairs was searched again, about twice as widely. Atoms with open d shells are the hardest to search, and there is one such atom in 39 of those pairs, and two in 14. Of the sample's 1845 distances, the second search was over 0.05 eV lower at 5 (at worst by 0.08 eV, for Mg–La at 2.2 Å, or 4% of its energy of 2.11 eV), and the first at 4 (at worst by 0.12 eV, for Br–Zr at 2 Å, or 7.1% of its energy of -1.67 eV). At 24 test geometries of 12 pairs, a much finer grid, exact integrals on the same density, and dropping fewer nearly dependent functions each moved r²SCAN's repulsion by at most 0.004 eV, and at most 0.7%.", "lab_check": "This sort of pair hasn't been checked against measurements, which we have only for pairs of noble gases. Pairs of noble gases missed our check against 26 curves of 14 pairs, which were fitted to the scattering of fast beams between 1954 and 1974, and mostly come from one review (Leonas, Sov. Phys. Usp. 15, 266 (1973)). At the middles of those curves, from 0.4 to 78 eV, r²SCAN's closest approach is off by a mean 5.4% (the mark was 5%, the signed mean is +3.7% and the worst 13%), CCSD(T)'s by 5.4% and the ZBL formula's by 9.7%. In its changes between pairs, of a mean 0.61 Å, r²SCAN is off by 21% (the mark was a third), with the right sign in 219 of the 222 over 0.1 Å.", "free_atoms_in_r²SCAN": {"Si": {"spin": 2, "highest_filled_level_eV": -4.9}, "Hg": {"spin": 0, "highest_filled_level_eV": -7.01}}, "energies_eV": [{"distance_Å": 0.25, "r²SCAN": 10425.4, "LDA": 10407.7, "PBE0": 10421.7, "ωB97M-V": 10425.0, "Hartree–Fock": 10434.2, "ZBL": 11173.3, "Kr–C": 10393.9, "Molière": 10541.9}, {"distance_Å": 0.3, "r²SCAN": 6686.4, "LDA": 6671.5, "PBE0": 6683.5, "ωB97M-V": 6686.1, "Hartree–Fock": 6693.9, "ZBL": 7202.0, "Kr–C": 6692.8, "Molière": 7070.4}, {"distance_Å": 0.35, "r²SCAN": 4505.3, "LDA": 4492.2, "PBE0": 4502.9, "ωB97M-V": 4505.3, "Hartree–Fock": 4512.1, "ZBL": 4848.7, "Kr–C": 4491.4, "Molière": 4959.1}, {"distance_Å": 0.4, "r²SCAN": 3141.9, "LDA": 3130.6, "PBE0": 3140.0, "ωB97M-V": 3142.1, "Hartree–Fock": 3148.1, "ZBL": 3377.2, "Kr–C": 3111.5, "Molière": 3587.8}, {"distance_Å": 0.45, "r²SCAN": 2236.7, "LDA": 2227.2, "PBE0": 2235.1, "ωB97M-V": 2236.9, "Hartree–Fock": 2241.7, "ZBL": 2417.2, "Kr–C": 2211.6, "Molière": 2653.9}, {"distance_Å": 0.5, "r²SCAN": 1621.8, "LDA": 1613.8, "PBE0": 1620.7, "ωB97M-V": 1622.0, "Hartree–Fock": 1625.9, "MP2": 1624.9, "CCSD(T)": 1625.2, "ZBL": 1769.0, "Kr–C": 1605.8, "Molière": 1995.2}, {"distance_Å": 0.6, "r²SCAN": 906.4, "LDA": 900.3, "PBE0": 905.7, "ωB97M-V": 906.5, "Hartree–Fock": 909.7, "MP2": 908.8, "CCSD(T)": 909.0, "ZBL": 998.1, "Kr–C": 891.0, "Molière": 1167.3}, {"distance_Å": 0.7, "r²SCAN": 543.1, "LDA": 538.1, "PBE0": 542.7, "ωB97M-V": 543.2, "Hartree–Fock": 546.5, "MP2": 545.5, "CCSD(T)": 545.7, "ZBL": 593.5, "Kr–C": 521.2, "Molière": 704.9}, {"distance_Å": 0.8, "r²SCAN": 339.7, "LDA": 335.5, "PBE0": 339.5, "ωB97M-V": 339.9, "Hartree–Fock": 343.2, "MP2": 342.0, "CCSD(T)": 342.3, "ZBL": 366.8, "Kr–C": 316.9, "Molière": 435.1}, {"distance_Å": 0.9, "r²SCAN": 213.0, "LDA": 209.8, "PBE0": 213.0, "ωB97M-V": 213.3, "Hartree–Fock": 216.0, "MP2": 214.9, "CCSD(T)": 215.2, "ZBL": 233.7, "Kr–C": 198.3, "Molière": 272.9}, {"distance_Å": 1.0, "r²SCAN": 133.6, "LDA": 131.1, "PBE0": 133.7, "ωB97M-V": 133.9, "Hartree–Fock": 136.0, "MP2": 134.7, "CCSD(T)": 135.1, "ZBL": 152.7, "Kr–C": 126.8, "Molière": 173.4}, {"distance_Å": 1.1, "r²SCAN": 84.57, "LDA": 82.64, "PBE0": 84.75, "ωB97M-V": 84.89, "Hartree–Fock": 86.6, "MP2": 85.26, "CCSD(T)": 85.7, "ZBL": 101.9, "Kr–C": 82.45, "Molière": 111.3}, {"distance_Å": 1.2, "r²SCAN": 54.28, "LDA": 52.71, "PBE0": 54.53, "ωB97M-V": 54.62, "Hartree–Fock": 56.19, "MP2": 54.73, "CCSD(T)": 55.2, "ZBL": 69.32, "Kr–C": 54.27, "Molière": 71.99}, {"distance_Å": 1.3, "r²SCAN": 35.15, "LDA": 33.83, "PBE0": 35.44, "ωB97M-V": 35.51, "Hartree–Fock": 37.05, "MP2": 35.49, "CCSD(T)": 35.97, "ZBL": 47.97, "Kr–C": 36.07, "Molière": 46.91}, {"distance_Å": 1.4, "r²SCAN": 22.78, "LDA": 21.64, "PBE0": 23.09, "ωB97M-V": 23.16, "Hartree–Fock": 24.7, "MP2": 23.08, "CCSD(T)": 23.55, "ZBL": 33.72, "Kr–C": 24.17, "Molière": 30.75}, {"distance_Å": 1.5, "r²SCAN": 14.63, "LDA": 13.63, "PBE0": 14.95, "ωB97M-V": 15.02, "Hartree–Fock": 16.55, "MP2": 14.94, "CCSD(T)": 15.37, "ZBL": 24.05, "Kr–C": 16.29, "Molière": 20.26}, {"distance_Å": 1.6, "r²SCAN": 9.204, "LDA": 8.311, "PBE0": 9.517, "ωB97M-V": 9.608, "Hartree–Fock": 11.09, "MP2": 9.536, "CCSD(T)": 9.913, "ZBL": 17.39, "Kr–C": 11.04, "Molière": 13.4}, {"distance_Å": 1.8, "r²SCAN": 3.158, "LDA": 2.451, "PBE0": 3.443, "ωB97M-V": 3.574, "Hartree–Fock": 4.888, "MP2": 3.544, "CCSD(T)": 3.801, "ZBL": 9.407, "Kr–C": 5.138, "Molière": 5.937}, {"distance_Å": 2.0, "r²SCAN": 0.543, "LDA": -0.024, "PBE0": 0.779, "ωB97M-V": 0.943, "Hartree–Fock": 2.04, "MP2": 0.946, "CCSD(T)": 1.112, "ZBL": 5.294, "Kr–C": 2.423, "Molière": 2.662}, {"distance_Å": 2.2, "r²SCAN": -0.477, "LDA": -0.939, "PBE0": -0.295, "ωB97M-V": -0.119, "Hartree–Fock": 0.771, "MP2": -0.138, "CCSD(T)": 0.02, "ZBL": 3.074, "Kr–C": 1.155, "Molière": 1.206}, {"distance_Å": 2.4, "r²SCAN": -0.772, "LDA": -1.153, "PBE0": -0.638, "ωB97M-V": -0.473, "Hartree–Fock": 0.222, "MP2": -0.48, "CCSD(T)": -0.39, "ZBL": 1.829, "Kr–C": 0.555, "Molière": 0.551}], "closest_approach": {"about": "The turning point of a head-on collision with that energy in the centre-of-mass frame, by interpolating each method's energies.", "values": [{"energy_eV": 1, "distance_Å": {"r²SCAN": 1.948, "LDA": 1.894, "PBE0": 1.974, "ωB97M-V": 1.993, "Hartree–Fock": 2.15, "MP2": 1.993, "CCSD(T)": 2.014, "ZBL": 2.642, "Kr–C": 2.239, "Molière": 2.248}, "formulas'_errors_in_%_of_r²SCAN's_distance": {"ZBL": 35.6, "Kr–C": 14.9, "Molière": 15.4}, "of_the_methods_but_Hartree–Fock": {"spread_in_%_of_r²SCAN's_distance": 6.2, "against_ZBL": "all stop the atoms closer together"}}, {"energy_eV": 3, "distance_Å": {"r²SCAN": 1.808, "LDA": 1.772, "PBE0": 1.824, "ωB97M-V": 1.831, "Hartree–Fock": 1.914, "MP2": 1.83, "CCSD(T)": 1.844, "ZBL": 2.209, "Kr–C": 1.943, "Molière": 1.97}, "formulas'_errors_in_%_of_r²SCAN's_distance": {"ZBL": 22.2, "Kr–C": 7.4, "Molière": 8.9}, "of_the_methods_but_Hartree–Fock": {"spread_in_%_of_r²SCAN's_distance": 4.0, "against_ZBL": "all stop the atoms closer together"}}, {"energy_eV": 10, "distance_Å": {"r²SCAN": 1.583, "LDA": 1.564, "PBE0": 1.589, "ωB97M-V": 1.591, "Hartree–Fock": 1.625, "MP2": 1.59, "CCSD(T)": 1.598, "ZBL": 1.779, "Kr–C": 1.626, "Molière": 1.672}, "formulas'_errors_in_%_of_r²SCAN's_distance": {"ZBL": 12.4, "Kr–C": 2.7, "Molière": 5.6}, "of_the_methods_but_Hartree–Fock": {"spread_in_%_of_r²SCAN's_distance": 2.2, "against_ZBL": "all stop the atoms closer together"}}, {"energy_eV": 30, "distance_Å": {"r²SCAN": 1.337, "LDA": 1.327, "PBE0": 1.339, "ωB97M-V": 1.339, "Hartree–Fock": 1.352, "MP2": 1.339, "CCSD(T)": 1.343, "ZBL": 1.434, "Kr–C": 1.346, "Molière": 1.406}, "formulas'_errors_in_%_of_r²SCAN's_distance": {"ZBL": 7.3, "Kr–C": 0.7, "Molière": 5.2}, "of_the_methods_but_Hartree–Fock": {"spread_in_%_of_r²SCAN's_distance": 1.2, "against_ZBL": "all stop the atoms closer together"}}, {"energy_eV": 100, "distance_Å": {"r²SCAN": 1.063, "LDA": 1.058, "PBE0": 1.063, "ωB97M-V": 1.064, "Hartree–Fock": 1.068, "MP2": 1.065, "CCSD(T)": 1.066, "ZBL": 1.105, "Kr–C": 1.055, "Molière": 1.124}, "formulas'_errors_in_%_of_r²SCAN's_distance": {"ZBL": 3.9, "Kr–C": -0.8, "Molière": 5.8}, "of_the_methods_but_Hartree–Fock": {"spread_in_%_of_r²SCAN's_distance": 0.7, "against_ZBL": "all stop the atoms closer together"}}, {"energy_eV": 300, "distance_Å": {"r²SCAN": 0.827, "LDA": 0.824, "PBE0": 0.827, "ωB97M-V": 0.827, "Hartree–Fock": 0.829, "MP2": 0.828, "CCSD(T)": 0.828, "ZBL": 0.844, "Kr–C": 0.811, "Molière": 0.879}, "formulas'_errors_in_%_of_r²SCAN's_distance": {"ZBL": 2.1, "Kr–C": -1.8, "Molière": 6.4}, "of_the_methods_but_Hartree–Fock": {"spread_in_%_of_r²SCAN's_distance": 0.6, "against_ZBL": "all stop the atoms closer together"}}, {"energy_eV": 1000, "distance_Å": {"r²SCAN": 0.582, "LDA": 0.581, "PBE0": 0.582, "ωB97M-V": 0.582, "Hartree–Fock": 0.583, "MP2": 0.583, "CCSD(T)": 0.583, "ZBL": 0.6, "Kr–C": 0.58, "Molière": 0.63}, "formulas'_errors_in_%_of_r²SCAN's_distance": {"ZBL": 3.0, "Kr–C": -0.4, "Molière": 8.2}, "of_the_methods_but_Hartree–Fock": {"spread_in_%_of_r²SCAN's_distance": 0.3, "against_ZBL": "all stop the atoms closer together"}}, {"energy_eV": 3000, "distance_Å": {"r²SCAN": 0.4066, "LDA": 0.4061, "PBE0": 0.4066, "ωB97M-V": 0.4067, "Hartree–Fock": 0.4069, "ZBL": 0.4173, "Kr–C": 0.4052, "Molière": 0.4293}, "formulas'_errors_in_%_of_r²SCAN's_distance": {"ZBL": 2.6, "Kr–C": -0.4, "Molière": 5.6}, "of_the_methods_but_Hartree–Fock": {"spread_in_%_of_r²SCAN's_distance": 0.1, "against_ZBL": "all stop the atoms closer together"}}]}, "momentum_transfer_cross_section": {"about": "The classical scattering integral of 1 − cos θ over the impact area, at that energy in the centre-of-mass frame, by our own quadrature. A calculated curve counts only where it's positive, so the pair's attraction is left out. The nuclear stopping is the energy that the moving atom loses to one at rest, integrated over the impact area, and so is that area times half its loss in a head-on collision. It's for the elements' mean masses, and leaves out electronic stopping.", "values": [{"energy_eV": 100, "area_Å²": {"r²SCAN": 4.11, "LDA": 4.07, "PBE0": 4.11, "ωB97M-V": 4.11, "Hartree–Fock": 4.14, "MP2": 4.12, "CCSD(T)": 4.13, "ZBL": 4.49, "Kr–C": 4.07, "Molière": 4.55}, "formulas'_errors_in_%_of_r²SCAN's_area": {"ZBL": 9.2, "Kr–C": -1.1, "Molière": 10.8}, "nuclear_stopping": {"Si on Hg": {"energy_in_the_laboratory_eV": 114, "eV_Å²": {"r²SCAN": 101.0, "ZBL": 110.0}}, "Hg on Si": {"energy_in_the_laboratory_eV": 814, "eV_Å²": {"r²SCAN": 721.0, "ZBL": 788.0}}}}, {"energy_eV": 300, "area_Å²": {"r²SCAN": 2.57, "LDA": 2.55, "PBE0": 2.57, "ωB97M-V": 2.57, "Hartree–Fock": 2.58, "MP2": 2.58, "CCSD(T)": 2.58, "ZBL": 2.69, "Kr–C": 2.48, "Molière": 2.88}, "formulas'_errors_in_%_of_r²SCAN's_area": {"ZBL": 4.7, "Kr–C": -3.4, "Molière": 12.2}, "nuclear_stopping": {"Si on Hg": {"energy_in_the_laboratory_eV": 342, "eV_Å²": {"r²SCAN": 189.0, "ZBL": 198.0}}, "Hg on Si": {"energy_in_the_laboratory_eV": 2443, "eV_Å²": {"r²SCAN": 1350.0, "ZBL": 1420.0}}}}, {"energy_eV": 1000, "area_Å²": {"r²SCAN": 1.35, "LDA": 1.34, "PBE0": 1.35, "ωB97M-V": 1.35, "Hartree–Fock": 1.35, "MP2": 1.35, "CCSD(T)": 1.35, "ZBL": 1.41, "Kr–C": 1.32, "Molière": 1.56}, "formulas'_errors_in_%_of_r²SCAN's_area": {"ZBL": 4.8, "Kr–C": -2.3, "Molière": 15.9}, "nuclear_stopping": {"Si on Hg": {"energy_in_the_laboratory_eV": 1140, "eV_Å²": {"r²SCAN": 331.0, "ZBL": 347.0}}, "Hg on Si": {"energy_in_the_laboratory_eV": 8142, "eV_Å²": {"r²SCAN": 2370.0, "ZBL": 2480.0}}}}, {"energy_eV": 3000, "area_Å²": {"r²SCAN": 0.679, "LDA": 0.677, "PBE0": 0.679, "ωB97M-V": 0.679, "Hartree–Fock": 0.68, "ZBL": 0.716, "Kr–C": 0.673, "Molière": 0.78}, "formulas'_errors_in_%_of_r²SCAN's_area": {"ZBL": 5.5, "Kr–C": -0.9, "Molière": 14.9}, "nuclear_stopping": {"Si on Hg": {"energy_in_the_laboratory_eV": 3420, "eV_Å²": {"r²SCAN": 500.0, "ZBL": 528.0}}, "Hg on Si": {"energy_in_the_laboratory_eV": 24427, "eV_Å²": {"r²SCAN": 3570.0, "ZBL": 3770.0}}}}]}, "electronic_states": {"about": "In r²SCAN. The screening is the energy as a share of the bare nuclei's repulsion. The spin is the excess of electrons with one spin over those with the other, or 2S. Where S² is well over S(S + 1), the determinant mixes several spin states, and its spin needn't be the true ground state's. Other methods' spins are given where their lowest configuration's differs. A dipole is positive if the second atom's end is. The next configuration's energy is over the lowest's, and is given only where one that was run lies within 1 eV. It has to differ in its numbers of σ, π, δ or φ electrons, or of doubly filled orbitals.", "values": [{"distance_Å": 0.25, "screening": 0.162, "electrons": "34 σ, 40 π, 16 δ, 4 φ", "spin": 0, "S²": 0.0, "highest_filled_level_eV": -5.24, "dipole_D": -4.16, "starts_tried": 7}, {"distance_Å": 0.3, "screening": 0.124, "electrons": "34 σ, 40 π, 16 δ, 4 φ", "spin": 0, "S²": 0.0, "highest_filled_level_eV": -4.04, "dipole_D": -5.57, "starts_tried": 8}, {"distance_Å": 0.35, "screening": 0.0978, "electrons": "34 σ, 40 π, 16 δ, 4 φ", "spin": 0, "S²": 0.0, "highest_filled_level_eV": -6.65, "dipole_D": -3.09, "starts_tried": 5}, {"distance_Å": 0.4, "screening": 0.0779, "electrons": "34 σ, 40 π, 16 δ, 4 φ", "spin": 0, "S²": 0.0, "highest_filled_level_eV": -6.93, "dipole_D": -1.94, "starts_tried": 5}, {"distance_Å": 0.45, "screening": 0.0624, "electrons": "34 σ, 40 π, 16 δ, 4 φ", "spin": 0, "S²": 0.0, "highest_filled_level_eV": -7.4, "dipole_D": -1.03, "starts_tried": 5}, {"distance_Å": 0.5, "screening": 0.0503, "electrons": "34 σ, 40 π, 16 δ, 4 φ", "spin": 0, "S²": 0.0, "highest_filled_level_eV": -7.77, "dipole_D": -0.08, "starts_tried": 5}, {"distance_Å": 0.6, "screening": 0.0337, "electrons": "34 σ, 40 π, 16 δ, 4 φ", "spin": 0, "S²": 0.0, "highest_filled_level_eV": -7.08, "dipole_D": 1.6, "starts_tried": 6}, {"distance_Å": 0.7, "screening": 0.0236, "electrons": "34 σ, 40 π, 16 δ, 4 φ", "spin": 0, "S²": 0.0, "highest_filled_level_eV": -7.13, "dipole_D": 2.56, "starts_tried": 7}, {"distance_Å": 0.8, "screening": 0.0169, "electrons": "34 σ, 40 π, 16 δ, 4 φ", "spin": 0, "S²": 0.0, "highest_filled_level_eV": -6.75, "dipole_D": 3.51, "starts_tried": 9}, {"distance_Å": 0.9, "screening": 0.0119, "electrons": "35 σ, 39 π, 16 δ, 4 φ", "spin": 2, "S²": 2.01, "highest_filled_level_eV": -5.61, "dipole_D": 1.22, "next_configuration_eV": 0.96, "starts_tried": 12}, {"distance_Å": 1.0, "screening": 0.00828, "electrons": "36 σ, 38 π, 16 δ, 4 φ", "spin": 2, "S²": 2.01, "highest_filled_level_eV": -5.47, "dipole_D": -1.06, "next_configuration_eV": 0.45, "starts_tried": 11}, {"distance_Å": 1.1, "screening": 0.00577, "electrons": "36 σ, 38 π, 16 δ, 4 φ", "spin": 2, "S²": 2.01, "highest_filled_level_eV": -5.85, "dipole_D": -0.32, "starts_tried": 10}, {"distance_Å": 1.2, "screening": 0.00404, "electrons": "36 σ, 38 π, 16 δ, 4 φ", "spin": 2, "S²": 2.01, "highest_filled_level_eV": -5.72, "dipole_D": 0.12, "starts_tried": 10}, {"distance_Å": 1.3, "screening": 0.00283, "electrons": "36 σ, 38 π, 16 δ, 4 φ", "spin": 2, "S²": 2.01, "highest_filled_level_eV": -5.51, "dipole_D": 0.43, "starts_tried": 12}, {"distance_Å": 1.4, "screening": 0.00198, "electrons": "36 σ, 38 π, 16 δ, 4 φ", "spin": 2, "S²": 2.02, "highest_filled_level_eV": -5.37, "dipole_D": 0.68, "starts_tried": 12}, {"distance_Å": 1.5, "screening": 0.00136, "electrons": "36 σ, 38 π, 16 δ, 4 φ", "spin": 2, "S²": 2.02, "highest_filled_level_eV": -5.28, "dipole_D": 0.91, "starts_tried": 12}, {"distance_Å": 1.6, "screening": 0.000913, "electrons": "36 σ, 38 π, 16 δ, 4 φ", "spin": 2, "S²": 2.02, "highest_filled_level_eV": -5.2, "dipole_D": 1.11, "starts_tried": 13}, {"distance_Å": 1.8, "screening": 0.000352, "electrons": "36 σ, 38 π, 16 δ, 4 φ", "spin": 2, "S²": 2.02, "highest_filled_level_eV": -5.07, "dipole_D": 1.44, "starts_tried": 13}, {"distance_Å": 2.0, "screening": 6.73e-05, "electrons": "36 σ, 38 π, 16 δ, 4 φ", "spin": 2, "S²": 2.02, "highest_filled_level_eV": -4.95, "dipole_D": 1.7, "starts_tried": 13}, {"distance_Å": 2.2, "screening": -6.5e-05, "electrons": "36 σ, 38 π, 16 δ, 4 φ", "spin": 2, "S²": 2.01, "highest_filled_level_eV": -4.84, "dipole_D": 1.86, "starts_tried": 12}, {"distance_Å": 2.4, "screening": -0.000115, "electrons": "36 σ, 38 π, 16 δ, 4 φ", "spin": 2, "S²": 2.01, "highest_filled_level_eV": -4.76, "dipole_D": 1.92, "next_configuration_eV": 0.9, "starts_tried": 12}]}, "convergence_with_the_basis": [{"distance_Å": 0.4, "r²SCAN_eV": {"double_zeta": 3172.0, "triple_zeta": 3141.9, "quadruple_zeta": 3138.1}, "triple_over_quadruple_in_%": 0.1}, {"distance_Å": 0.8, "r²SCAN_eV": {"double_zeta": 344.4, "triple_zeta": 339.7, "quadruple_zeta": 338.9}, "triple_over_quadruple_in_%": 0.2}, {"distance_Å": 1.3, "r²SCAN_eV": {"double_zeta": 35.96, "triple_zeta": 35.15, "quadruple_zeta": 35.04}, "triple_over_quadruple_in_%": 0.3}, {"distance_Å": 1.8, "r²SCAN_eV": {"double_zeta": 3.432, "triple_zeta": 3.158, "quadruple_zeta": 3.13}, "triple_over_quadruple_in_%": 0.9}], "against_VASP": {"about": "How close VASP's PAW files can come. These are other runs than those above: r²SCAN without spin and with Fermi smearing of 0.3 eV, for the pair and its atoms, so that both codes treat spin and occupations alike. The values are free energies. VASP had its PBE-made files, a cubic box of 11 Å and the stated cutoff. Its error is against PySCF with all electrons, and includes those of its frozen cores, its overlapping spheres, its cutoff and its box, and that of PySCF's basis. The box's reached 3.5% in tests with Cs, at 3 eV. VASP's error is given as a percentage only where the all-electron repulsion is over 3 eV. A null is a run that didn't converge or finish, as VASP's may not where its spheres overlap far.", "values": [{"distance_Å": 0.9, "all_electrons_eV": 212.9, "VASP_eV": {"Si and Hg at 400 eV": 114.0, "Si_sv_GW and Hg_sv_GW at 900 eV": 252.0}, "error_in_%": {"Si and Hg at 400 eV": -46.4, "Si_sv_GW and Hg_sv_GW at 900 eV": 18.4}}, {"distance_Å": 1.0, "all_electrons_eV": 133.5, "VASP_eV": {"Si and Hg at 400 eV": 82.99, "Si_sv_GW and Hg_sv_GW at 900 eV": 153.5}, "error_in_%": {"Si and Hg at 400 eV": -37.8, "Si_sv_GW and Hg_sv_GW at 900 eV": 15.0}}, {"distance_Å": 1.1, "all_electrons_eV": 84.54, "VASP_eV": {"Si and Hg at 400 eV": 60.74, "Si_sv_GW and Hg_sv_GW at 900 eV": 93.47}, "error_in_%": {"Si and Hg at 400 eV": -28.2, "Si_sv_GW and Hg_sv_GW at 900 eV": 10.6}}, {"distance_Å": 1.2, "all_electrons_eV": 54.23, "VASP_eV": {"Si and Hg at 400 eV": 44.1, "Si_sv_GW and Hg_sv_GW at 900 eV": 57.6}, "error_in_%": {"Si and Hg at 400 eV": -18.7, "Si_sv_GW and Hg_sv_GW at 900 eV": 6.2}}, {"distance_Å": 1.3, "all_electrons_eV": 35.07, "VASP_eV": {"Si and Hg at 400 eV": 31.36, "Si_sv_GW and Hg_sv_GW at 900 eV": 36.23}, "error_in_%": {"Si and Hg at 400 eV": -10.6, "Si_sv_GW and Hg_sv_GW at 900 eV": 3.3}}, {"distance_Å": 1.4, "all_electrons_eV": 22.69, "VASP_eV": {"Si and Hg at 400 eV": 21.68, "Si_sv_GW and Hg_sv_GW at 900 eV": 23.16}, "error_in_%": {"Si and Hg at 400 eV": -4.4, "Si_sv_GW and Hg_sv_GW at 900 eV": 2.1}}, {"distance_Å": 1.5, "all_electrons_eV": 14.53, "VASP_eV": {"Si and Hg at 400 eV": 14.5, "Si_sv_GW and Hg_sv_GW at 900 eV": 14.81}, "error_in_%": {"Si and Hg at 400 eV": -0.2, "Si_sv_GW and Hg_sv_GW at 900 eV": 1.9}}, {"distance_Å": 1.6, "all_electrons_eV": 9.111, "VASP_eV": {"Si and Hg at 400 eV": 9.348, "Si_sv_GW and Hg_sv_GW at 900 eV": 9.279}, "error_in_%": {"Si and Hg at 400 eV": 2.6, "Si_sv_GW and Hg_sv_GW at 900 eV": 1.8}}, {"distance_Å": 1.8, "all_electrons_eV": 3.098, "VASP_eV": {"Si and Hg at 400 eV": 3.293, "Si_sv_GW and Hg_sv_GW at 900 eV": 3.151}, "error_in_%": {"Si and Hg at 400 eV": 6.3, "Si_sv_GW and Hg_sv_GW at 900 eV": 1.7}}, {"distance_Å": 2.0, "all_electrons_eV": 0.523, "VASP_eV": {"Si and Hg at 400 eV": 0.622, "Si_sv_GW and Hg_sv_GW at 900 eV": 0.551}}, {"distance_Å": 2.2, "all_electrons_eV": -0.466, "VASP_eV": {"Si and Hg at 400 eV": -0.412, "Si_sv_GW and Hg_sv_GW at 900 eV": -0.446}}]}, "run_times": ["a free atom's levels in PySCF, in r²SCAN and then Hartree–Fock, to choose its frozen core, 2 runs (1 atoms): 2 to 8 s each on 16 vCPUs (AMD EPYC).", "all-electron runs of a free atom in PySCF: a search of its configurations in r²SCAN, and then LDA, PBE0, ωB97M-V, Hartree–Fock, MP2 and CCSD(T), 2 runs (1 atoms): 9 to 48 s each on 16 vCPUs (AMD EPYC, Intel Xeon).", "all-electron runs of the pair at each distance in PySCF: a search of its configurations in r²SCAN, and then LDA, PBE0, ωB97M-V, Hartree–Fock, MP2 and CCSD(T) (2 atoms): 1,425 s on 32 vCPUs (Intel Xeon).", "a search of the pair's configurations, in all-electron Hartree–Fock in PySCF (2 atoms): 1,960 s on 16 vCPUs (AMD EPYC).", "all-electron r²SCAN single points without spin in PySCF, of the pair and its atoms (2 atoms): 167 s on 16 vCPUs (AMD EPYC)."]}